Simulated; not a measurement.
{"formula": "TlGaTe2", "space_group": "I4/mcm", "property": "sound speeds, the Debye temperature, and rough estimates of the thermal conductivity", "method": {"name": "Christoffel's equation for sound, starting from the crystal as relaxed in optB86b-vdW", "program": "VASP 6.6.1", "run_in": "optB86b-vdW", "by_quantity": ["Debye temperature, longitudinal speed of sound, transverse speed of sound: optB86b-vdW, from the elastic constants"], "in_general": "The elastic constants, from strained cells in the ground state's own method, give the speeds and the Debye temperature. Cahill's model gives the conductivity of a glass, and Slack's formula a rough one for the crystal, with no scattering calculated and the anharmonicity guessed from Poisson's ratio. In our test on 51 measured crystals, with r²SCAN's elastic constants, Slack's was typically off by a factor of 2.6, either way. The ground state's own program gives the stresses. Our own scripts fit the elastic constants to them, and apply the published formulas."}, "values": {"longitudinal_sound_speed_of_a_polycrystal_in_km/s": 2.59, "shear_sound_speed_of_a_polycrystal_in_km/s": 1.48, "Debye_mean_of_the_sound_speeds_in_km/s": 1.64, "highest_sound_speed_in_any_direction_in_km/s": 3.03, "lowest_sound_speed_in_any_direction_in_km/s": 1.23, "acoustic_impedance_of_a_polycrystal_in_MRayl": 18.6, "Debye_temperature_from_the_elastic_constants_in_K": 156, "least_lattice_thermal_conductivity_at_300_K_by_Cahill's_model_in_W/(m_K)": 0.31, "lattice_thermal_conductivity_at_300_K_by_Slack's_formula_in_W/(m_K)": 1.8}, "structure": {"cell": {"a": 8.445, "c": 6.876}, "sites": [["Tl", "4a", 0, 0, 0.25], ["Ga", "4b", 0, 0.5, 0.25], ["Te", "8h", 0.1724, 0.6724, 0]], "relaxed_in": "optB86b-vdW", "starting_structure": "a measured one from the Crystallography Open Database"}, "notes_on_the_results": {"notes": ["Sound, from the elastic constants by VASP's optB86b-vdW: in a polycrystal 2.59 km/s lengthwise and 1.48 in shear, from a bulk modulus of 27.1 GPa, a shear modulus of 15.8 GPa and a density of 7.17 g/cm³. Its acoustic impedance is 18.6 MRayl.", "The three waves' speeds in km/s are 2.38, 1.56 and 1.40 along a; 3.03, 1.56 and 1.56 along c. Over all directions they range from 1.23 to 3.03.", "Debye temperature: 156 K, from a mean speed of 1.64 km/s, which is over the single crystal's directions and weights the slowest waves most.", "Cahill's model gives 0.31 W/(m K) at 300 K for the conductivity that its lattice would have as a glass, which is roughly the least that it could have.", "Slack's formula gives 1.8 W/(m K) at 300 K, for 8 atoms in the primitive cell and a Grüneisen parameter of 1.53, which is only guessed from Poisson's ratio, 0.26. No scattering of phonons was calculated."]}, "run_times": {"this_calculation": ["The learned potential PET-OMat, finite-difference Hessian to precondition DFT's relaxation, 4 runs (8 atoms): 11 to 12 s each on 4 vCPUs (AMD EPYC), summing to 47 s.", "VASP, optB86b-vdW relaxation in a fixed cell for the elastic constants, 4 runs (8 atoms, 10×10×10 k-mesh, 3 steps): 10 to 16 min each on 16 vCPUs (AMD EPYC), summing to 53 min.", "Together these used 14 vCPU-hours."]}}